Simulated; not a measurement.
{"formula": "Sc2ZrTiO", "space_group": "P4/mmm", "property": "relaxed structure and formation energy", "method": {"name": "r²SCAN", "program": "dft", "known_error": "On compounds other than oxides and halides in our tests, it missed measured formation enthalpies by 0.06 eV per atom and volumes by 1.6% on average. Its competing phases and elements may have used any of our builds. Put on one zero, their energies agreed within 0.13 meV per atom in nine of ten, but about one magnetic run in fifty ended in another state."}, "notes": ["A learned potential took the relaxation's first steps, and DFT finished it. No distortion of lower symmetry was looked for, except any that an order of spins or orbitals brings, so the crystal may be unstable against one.", "The hull is built from a list of measured and predicted phases of these elements, in the same method. Most of those were relaxed by a learned potential and then loosely by DFT, which in a few left the potential's cell as it was.", "In our tests the cohesive energies of 22 transition metals missed by 0.4 eV per atom on average, and a compound carries its elements' errors in proportion.", "The states at the Fermi level are averaged over about 0.1 eV.", "Our list of phases has no other structure of this formula, so none was compared.", "r²SCAN can give a metal moments that are too large, or that the real one lacks, and can choose the wrong order."], "structure": {"cell": {"a": 4.366, "c": 4.632}, "sites": [["Sc", "2e", 0, 0.5, 0.5], ["Zr", "1a", 0, 0, 0], ["Ti", "1c", 0.5, 0.5, 0], ["O", "1b", 0, 0, 0.5]], "relaxed_in": "r²SCAN", "before_relaxation": {"source": "a calculated one from the Alexandria database", "space_group": "P4/mmm", "cell": {"a": 4.363, "c": 4.65}, "sites": [["Sc", "2e", 0, 0.5, 0.5], ["Zr", "1a", 0, 0, 0], ["Ti", "1c", 0.5, 0.5, 0], ["O", "1b", 0, 0, 0.5]]}}, "values": {"formation_energy_eV_per_atom": -1.217, "energy_above_hull_meV_per_atom": 73, "cohesive_energy_eV_per_atom": 5.47, "band_gap_eV": 0.0, "states_at_fermi_level_per_eV_per_atom": 0.78, "unenhanced_sommerfeld_coefficient_mJ_per_K2_per_mol_of_atoms": 1.84, "density_g_per_cm3": 4.61, "volume_Å3_per_atom": 17.65, "magnetic_order": "antiferromagnetic", "kind_of_order_is_decided_in_this_method": true, "net_moment_μB_per_formula_unit": 0.0, "dimensions_of_bonding": 3, "is_polar": false, "nearest_neighbours_Å": {"Sc–O": 2.18, "Zr–O": 2.32, "Zr–Ti": 3.09}, "neighbours": {"Sc": "2 O at 2.18 Å (180° apart), 4 Sc at 3.09 Å, 4 Zr at 3.18 Å and 4 Ti at 3.18 Å", "Zr": "2 O at 2.32 Å (180° apart), 4 Ti at 3.09 Å and 8 Sc at 3.18 Å", "Ti": "4 Zr at 3.09 Å and 8 Sc at 3.18 Å [cuboctahedron]", "O": "4 Sc at 2.18 Å and 2 Zr at 2.32 Å [OSc₄Zr₂ octahedron]"}, "lowest_mixture_of_other_formulas": [{"formula": "Sc2O3", "space_group": "Ia-3", "share_of_atoms": 0.333, "formation_energy_eV_per_atom": -3.857, "structure_is_from": "the Materials Project"}, {"formula": "Sc", "share_of_atoms": 0.242}, {"formula": "ScZr8", "space_group": "P6/mmm", "share_of_atoms": 0.225, "formation_energy_eV_per_atom": -0.02, "structure_is_by_analogy": true}, {"formula": "Ti", "share_of_atoms": 0.2}], "energy_above_that_mixture_meV_per_atom": 73}, "notes_on_the_results": {"notes": ["The formation energy is relative to hcp Sc (ferromagnetic in r²SCAN, unlike the real metal; the moments lower that metal by about 40 meV per Sc atom), ω-Zr (lower in r²SCAN than its usual form), ω-Ti (lower in r²SCAN than its usual form) and O₂ molecules."]}, "run_times": {"relaxation_and_ground_state": ["The learned potential PET-MAD, first guess at the structure, which DFT may not use (5 atoms): 17 s on 4 vCPUs (AMD EPYC).", "r²SCAN single point, 13 runs: from 4 s (5 atoms, 360 k-points, light settings) to 28 s (10 atoms, 486 k-points, spin-polarised) on 4 vCPUs, summing to 2.7 min.", "r²SCAN relaxation (5 atoms, 432 k-points, spin-polarised, 5 steps): 17 s on 4 vCPUs (AMD EPYC).", "r²SCAN relaxation (10 atoms, 486 k-points, spin-polarised, 4 steps): 12 s on 16 vCPUs (AMD EPYC).", "r²SCAN single point with band energies (10 atoms, 486 k-points, bands at 126 k-points, spin-polarised): 21 s on 16 vCPUs (AMD EPYC).", "Together these used 22 vCPU-minutes."]}}